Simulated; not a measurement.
{"formula": "MnFeRuGe", "space_group": "F-43m", "property": "Bader charges", "method": {"name": "r²SCAN, with Bader's analysis of the density", "program": "our DFT code", "known_error": "In our tests on over 100 crystals, our DFT code's and VASP's mean charges of an element differed by 0.01 e in the median, and by about 0.3 e at most, in perchlorates, where our DFT code's match a calculation with all the electrons."}, "notes": ["A Bader charge is not an oxidation state: in a salt it's usually smaller, and in an alloy it also counts how the atoms share the space.", "Our own script averages the atoms' charges, and gives any maximum of the density on a bond between two like atoms of a non-metal or metalloid to those atoms.", "Electrons between the atoms, as in an electride, count as an atom's unless the density has a maximum there.", "The remaining notes are on the crystal's structure and ground state.", "r²SCAN puts the magnetic metals Cr, Fe and Co too low in energy beside many of their compounds, so one that has been made can seem unstable, most of all where that element is among its competing phases.", "r²SCAN can give a metal moments that are too large, or that the real one lacks, and can choose the wrong order."], "caution": "The crystal's structure or ground state is in some doubt; see the notes after the results.", "structure": {"cell": {"a": 5.892}, "sites": [["Mn", "4a", 0, 0, 0], ["Fe", "4c", 0.25, 0.25, 0.25], ["Ru", "4d", 0.75, 0.75, 0.75], ["Ge", "4b", 0.5, 0.5, 0.5]], "relaxed_in": "r²SCAN", "starting_structure": "a calculated one from the Open Quantum Materials Database"}, "values": {"mean_charges_e": {"Mn": 0.64, "Fe": 0.11, "Ru": -0.72, "Ge": -0.02}, "mean_basin_volumes_Å3": {"Mn": 10.1, "Fe": 11.4, "Ru": 16.2, "Ge": 13.4}}, "ground_state": {"method": "r²SCAN", "program": "our DFT code", "energy_above_hull_meV_per_atom": 92, "magnetic_order": "antiferromagnetic"}, "notes_on_the_results": {"notes": ["The remaining notes are on the crystal's structure and ground state.", "In its magnetic order, a distortion strains the crystal by up to 1.3% and shifts atoms by up to 0.04 Å, which is averaged out in the structure that is given."]}, "run_times": {"this_property": ["Our DFT code, r²SCAN single point with Bader charges (8 atoms, 864 k-points, spin-polarised): 66 s on 4 vCPUs (AMD EPYC)."]}}